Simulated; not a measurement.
{"formula": "MgIn5Sn2", "space_group": "Pbam", "property": "plasma frequency and Fermi velocity", "method": {"name": "r²SCAN", "program": "The DFT code and BoltzTraP2 26.3.1", "known_error": "In our tests on 28 metals, its plasma frequencies missed the measured ones by 13% in the median and were mostly too high, most of all in the magnets Fe and FeSn, at 1.7 and 2.6 times the measured."}, "notes": ["BoltzTraP2 interpolated the bands from 11510 irreducible k-points. The sums over the Fermi surface are at 300 K, without spin–orbit coupling. The plasma frequency is Drude's, unscreened. All electrons are taken to have one mean free path λ, which isn't calculated. Correlations that make electrons heavier are left out.", "The remaining notes are on the crystal's structure and ground state.", "r²SCAN puts grey tin, the reference for Sn, about 0.1 eV per atom too far below white tin, the metal (against the real difference in Mehl et al., arXiv:2010.07168). So a metal's formation energy can be about 0.1 eV too high for each Sn atom, as our fit to measured intermetallics also finds, with a wide scatter. That changes its energy above the hull only where elemental Sn is a competing phase."], "structure": {"cell": {"a": 6.792, "b": 13.741, "c": 4.396}, "sites": [["Mg", "2a", 0, 0, 0], ["In", "2c", 0, 0.5, 0], ["In", "4g", 0.0125, 0.2452, 0], ["In", "4h", 0.2391, 0.624, 0.5], ["Sn", "4h", 0.2381, 0.8779, 0.5]], "relaxed_in": "r²SCAN", "starting_structure": "a calculated one from the Alexandria database"}, "values": {"plasma_frequency_eV": 7.36, "rms_fermi_velocity_1e5_m_per_s": 11.1, "resistivity_times_mean_free_path_1e-16_ohm_m2": 10.5, "lowest_plasma_frequency_eV": 7.07, "highest_plasma_frequency_eV": 7.66, "resistivity_times_mean_free_path_along_best_axis_1e-16_ohm_m2": 9.95, "resistivity_times_mean_free_path_along_worst_axis_1e-16_ohm_m2": 11.2}, "ground_state": {"method": "r²SCAN", "program": "dft", "energy_above_hull_meV_per_atom": 88, "magnetic_order": "none"}, "notes_on_the_results": {"notes": ["The plasma frequency is 7.66 eV along a, 7.35 along b and 7.07 along c, with a root mean square of 7.36. On their own k-mesh, these sums have 0.44 states per eV and atom at the Fermi level.", "The resistivity times λ is 9.95 × 10⁻¹⁶ Ω m² along a, 10.5 along b and 11.2 along c, with a harmonic mean of 10.5.", "The remaining notes are on the crystal's structure and ground state.", "Started from a learned potential's guess instead, DFT relaxes the crystal into another form, with space group Pbam and 25.76 Å³ per atom, which is 3 meV per atom lower."]}, "run_times": {"this_property": ["r²SCAN single point with band energies, 23 runs (16 atoms, 112 k-points): from 13 s (bands at 48 k-points) to 2.8 min (bands at 1,439 k-points) on 16 vCPUs, summing to 31 min.", "BoltzTraP2, band interpolation and Boltzmann transport, 5 runs (16 atoms, 11 bands): from 6 s (48 irreducible k-points) to 28 s (1,624 irreducible k-points) on 4 vCPUs (Intel Xeon), summing to 68 s.", "BoltzTraP2, band interpolation and Boltzmann transport, 2 runs (16 atoms, 11 bands): 74 s (4,214 irreducible k-points) and 9.3 min (11,510 irreducible k-points) on 32 vCPUs (AMD EPYC).", "Together these used 14 vCPU-hours."]}}